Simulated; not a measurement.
{"series": "the passivants of one O vacancy (at O210, a vacancy of O) in a stack of amorphous ZrO₂ on amorphous Al₂O₃, by the passivant", "what_changes": "the passivant", "about": "These values are gathered from the members' own records, and the series may have further members that aren't given here. A pair of members is compared in the methods that have both. The methods disagree on it if two put it in opposite orders, each by more than any stated margin, and it's otherwise too close to tell if one is within that margin. Signs are counted likewise. A percentage is null where the mean size is within the margin. Agreement between methods doesn't show that they're right.", "quantities": [{"quantity": "the binding energy against the free atoms or radicals, in eV, with the Fermi level at mid-gap in amorphous ZrO₂", "methods_and_checks": ["Plane-wave PAW DFT, with waves that fade out about a cutoff of 510 eV and end at 561, the one k-point (¼, ¼, ¼) and 0.01 eV of Gaussian smearing. The meta-GGA r²SCAN and the screened hybrid HSE06 each relaxed all the atoms, at a fixed lattice. The learned potential PET-MAD proposed the forms. Each defect is in its lowest held charge, and a group such as OH is whole unless a note says otherwise. A layer's band edges are calculated apart, in the same functional on a k-mesh, and lined up by the potential at its inner atoms. They are the bulk material's, and lack a thin layer's confinement, though a monolayer's are those of the lone sheet. A crystal's have r²SCAN's shift from spin–orbit coupling, which nothing else has, and a glass's lie in the tails of its bands. Against 10 measured activation energies of H₂'s reaction with dangling bonds and of the H's loss, with zero-point terms, HSE06 was 0.35 eV off on average (16% of their size). That missed our marks, but beat predicting no change between like cases. The others' mean misses were: HISS 0.36 eV (17%), r²SCAN 0.39 eV (18%). At the Si and Ge of a channel, its barriers counted from H₂ in the gas were on average 0.33 eV too low (21%), and its energies to free an H atom 0.48 eV too high (18%). Some of the measured barriers count from H₂ dissolved in the oxide, which could move that first error by 0.1 eV (6%) either way. Those are all in Si, SiGe, SiC or SiO₂, and no other material's, passivant's or step's energy was checked. r²SCAN's anharmonic X–H stretches were on average 2.6% from 12 measured ones, some of them on free surfaces. That failed our check, as it did no better between like cases than predicting no change. Against 10 measured levels of dangling bonds at Si and SiC under SiO₂, HSE06 was 0.58 eV off on average (28% of the gap). That failed our check, as it did no better between like cases than predicting no change. On Si its +1/0 levels were on average 0.31 eV too low (28%), and its 0/−1 levels 0.13 eV too high (12%). On SiC those of a C adatom over a second-layer C, which may not be the measured centre, were 2.01 eV too high (62%). Against 46 measured levels of main-group defects in bulk crystals, placed in the middle of such stacks' channels, HSE06 gave a value for 43, and was 0.13 eV off on average (7% of the gap). That missed our marks, but beat predicting no change between like cases. Against 24 measured levels of transition metals placed likewise, HSE06 was 0.18 eV off on average (13% of the gap). That passed our check. Against 9 measured levels in insulators, which are less surely assigned, HSE06 gave a value for 7, and was 0.54 eV off on average (8% of the insulator's calculated gap), mostly too low. That missed our marks, but beat predicting no change between like cases. Against 36 measured valence offsets at insulators, HSE06 was 0.73 eV off on average (36% of their size), mostly too low. That missed our marks, but beat predicting no change between like cases. HSE06's isotropic hyperfine couplings were a median of 22% from 9 measured ones. That missed our marks, but beat predicting no change between like cases."], "members": [{"member": "F", "note": "At mid-gap HSE06 has the charge +2 when bare, and +1 with the passivant."}, {"member": "H", "note": "At mid-gap HSE06 has the charge +2 when bare, and +3 with the passivant. In HSE06's charge +3 the passivant has left the vacancy's neighbours, and bonds only to O50. The vacancy has itself moved or spread, so that charge's energies and levels include a rearrangement, which the bare defect's may lack. In HSE06's charge +2 the passivant has left the vacancy's neighbours, and bonds only to O50. The vacancy has itself moved or spread, so that charge's energies and levels include a rearrangement, which the bare defect's may lack. With the passivant: In r²SCAN charge +3 lies 1.10 eV lower, by its relaxation alone, once the defect has moved to a site nearby, which isn't counted here. With the passivant: In r²SCAN charge +1 lies 0.67 eV lower, by its relaxation alone, once the defect has moved to a site nearby, which isn't counted here. With the passivant: In HSE06 these atoms have left their sites in the clean stack, by up to 1.6 Å: in charge +3 and +2, O50. The energies and levels of such a charge include that rearrangement. With the passivant: In charge +2 the atoms ended in different forms in HSE06 and r²SCAN, so part of their difference is one of structure.", "HSE06": 2.63, "HISS": 2.88, "r²SCAN": 2.31}]}, {"quantity": "the energy that passivation takes up, in eV, with atoms exchanged with their elements and the Fermi level at mid-gap in amorphous ZrO₂", "methods_and_checks": ["Plane-wave PAW DFT, with waves that fade out about a cutoff of 510 eV and end at 561, the one k-point (¼, ¼, ¼) and 0.01 eV of Gaussian smearing. The meta-GGA r²SCAN and the screened hybrid HSE06 each relaxed all the atoms, at a fixed lattice. The learned potential PET-MAD proposed the forms. Each defect is in its lowest held charge, and a group such as OH is whole unless a note says otherwise. A layer's band edges are calculated apart, in the same functional on a k-mesh, and lined up by the potential at its inner atoms. They are the bulk material's, and lack a thin layer's confinement, though a monolayer's are those of the lone sheet. A crystal's have r²SCAN's shift from spin–orbit coupling, which nothing else has, and a glass's lie in the tails of its bands. Against 10 measured activation energies of H₂'s reaction with dangling bonds and of the H's loss, with zero-point terms, HSE06 was 0.35 eV off on average (16% of their size). That missed our marks, but beat predicting no change between like cases. The others' mean misses were: HISS 0.36 eV (17%), r²SCAN 0.39 eV (18%). At the Si and Ge of a channel, its barriers counted from H₂ in the gas were on average 0.33 eV too low (21%), and its energies to free an H atom 0.48 eV too high (18%). Some of the measured barriers count from H₂ dissolved in the oxide, which could move that first error by 0.1 eV (6%) either way. Those are all in Si, SiGe, SiC or SiO₂, and no other material's, passivant's or step's energy was checked. r²SCAN's anharmonic X–H stretches were on average 2.6% from 12 measured ones, some of them on free surfaces. That failed our check, as it did no better between like cases than predicting no change. Against 10 measured levels of dangling bonds at Si and SiC under SiO₂, HSE06 was 0.58 eV off on average (28% of the gap). That failed our check, as it did no better between like cases than predicting no change. On Si its +1/0 levels were on average 0.31 eV too low (28%), and its 0/−1 levels 0.13 eV too high (12%). On SiC those of a C adatom over a second-layer C, which may not be the measured centre, were 2.01 eV too high (62%). Against 46 measured levels of main-group defects in bulk crystals, placed in the middle of such stacks' channels, HSE06 gave a value for 43, and was 0.13 eV off on average (7% of the gap). That missed our marks, but beat predicting no change between like cases. Against 24 measured levels of transition metals placed likewise, HSE06 was 0.18 eV off on average (13% of the gap). That passed our check. Against 9 measured levels in insulators, which are less surely assigned, HSE06 gave a value for 7, and was 0.54 eV off on average (8% of the insulator's calculated gap), mostly too low. That missed our marks, but beat predicting no change between like cases. Against 36 measured valence offsets at insulators, HSE06 was 0.73 eV off on average (36% of their size), mostly too low. That missed our marks, but beat predicting no change between like cases. HSE06's isotropic hyperfine couplings were a median of 22% from 9 measured ones. That missed our marks, but beat predicting no change between like cases."], "members": [{"member": "F", "note": "At mid-gap HSE06 has the charge +2 when bare, and +1 with the passivant."}, {"member": "H", "note": "At mid-gap HSE06 has the charge +2 when bare, and +3 with the passivant. In HSE06's charge +3 the passivant has left the vacancy's neighbours, and bonds only to O50. The vacancy has itself moved or spread, so that charge's energies and levels include a rearrangement, which the bare defect's may lack. In HSE06's charge +2 the passivant has left the vacancy's neighbours, and bonds only to O50. The vacancy has itself moved or spread, so that charge's energies and levels include a rearrangement, which the bare defect's may lack. With the passivant: In r²SCAN charge +3 lies 1.10 eV lower, by its relaxation alone, once the defect has moved to a site nearby, which isn't counted here. With the passivant: In r²SCAN charge +1 lies 0.67 eV lower, by its relaxation alone, once the defect has moved to a site nearby, which isn't counted here. With the passivant: In HSE06 these atoms have left their sites in the clean stack, by up to 1.6 Å: in charge +3 and +2, O50. The energies and levels of such a charge include that rearrangement. With the passivant: In charge +2 the atoms ended in different forms in HSE06 and r²SCAN, so part of their difference is one of structure.", "r²SCAN": 0.03}]}]}